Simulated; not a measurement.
{"formula": "Nb2CuIn", "space_group": "P4/mmm", "property": "orbital make-up of the electronic states", "method": {"name": "r²SCAN, with Löwdin's projections of the states", "program": "our DFT code", "known_error": "In our tests on 61 crystals, our DFT code and VASP agreed within 0.05 eV on a centre and 1 point on a share nine times in ten, but another choice of orbitals often changes a share by 10 to 60% of itself, and typically moves a centre by 0.1 eV, or by 0.3 for an early metal's d and 0.7 for a metal's p."}, "notes": ["Our DFT code projects the states on free atoms' orbitals, made orthogonal by Löwdin's method, and our own script averages over energy, so counts and shares are approximate.", "A shell's centre is the mean energy of the middle 80% of its filled states, over all its element's atoms, and its marks are the means around their 10% and 90% points. Its count includes its share of the bonds, so a formally empty shell has one too.", "Energies are from the Fermi level, and states are counted down to −12 eV, or −17 for Nb 4d, In 5s and In 5p. A shell may have gaps between its marks, so its centre is a mean and needn't be a level. Weight in a distant band can pull a mark far out, and the centre too.", "Densities of states are of both spins, and are converged to about 5%, except beside narrow peaks and in dips. Those at the Fermi level are averaged over about 0.1 eV, so beside a steep edge they take in its tail.", "The rest of the states lies in shells that aren't named, such as most elements' outer s, or in no orbital, as between the atoms. Most metals' empty p shells aren't projected on, so their neighbours' counts and shares take in part of that weight.", "These states are calculated without spin–orbit coupling, which would split In 5p."], "structure": {"cell": {"a": 3.911, "c": 4.469}, "sites": [["Nb", "2e", 0, 0.5, 0.5], ["Cu", "1a", 0, 0, 0], ["In", "1c", 0.5, 0.5, 0]], "relaxed_in": "r²SCAN", "starting_structure": "a calculated one from the Alexandria database"}, "values": {"filled_shells": {"Nb 4d": {"electrons_per_atom": 4.3, "centre_eV": -1.88, "lower_mark_eV": -4.4, "upper_mark_eV": -0.3}, "Cu 3d": {"electrons_per_atom": 9.7, "centre_eV": -3.05, "lower_mark_eV": -3.7, "upper_mark_eV": -2.0}, "In 5s": {"electrons_per_atom": 1.1, "centre_eV": -6.5, "lower_mark_eV": -8.0, "upper_mark_eV": -2.8}, "In 5p": {"electrons_per_atom": 2.4, "centre_eV": -2.83, "lower_mark_eV": -5.5, "upper_mark_eV": -0.7}}, "states_at_the_fermi_level_per_eV_per_atom": 0.81, "mean_states_per_eV_per_atom_in_ranges_from_the_fermi_level": {"−1.5 to 0 eV": 0.91, "−0.3 to 0 eV": 0.94, "0 to 0.3 eV": 0.5, "0 to 1.5 eV": 0.43}, "shares_at_the_fermi_level_percent": {"Nb 4d": 72, "In 5p": 8, "Cu 3d": 7, "the rest": 13}, "states_at_the_fermi_level_per_eV_per_atom_of_its_element": {"Nb 4d": 1.16, "Cu 3d": 0.22, "In 5s": 0.011, "In 5p": 0.25}}, "ground_state": {"method": "r²SCAN", "program": "our DFT code", "energy_above_hull_meV_per_atom": 60, "magnetic_order": "none"}, "notes_on_the_results": {"notes": ["Within 1.5 eV of the Fermi level the density of states, per eV and atom and averaged over about 0.1 eV, is highest (1.12) at −1.45 eV. Within 1.5 eV of the Fermi level it is lowest (0.30) at +0.65 eV."]}, "run_times": {"this_property": ["Our DFT code, r²SCAN single point with density of states (4 atoms, 648 k-points, 4,335-point k-mesh for the density of states): 22 s on 4 vCPUs (AMD EPYC)."]}}